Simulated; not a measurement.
{"formula": "CsSmGeSe4", "space_group": "P2_12_12_1", "property": "relaxed structure and ground state", "method": {"name": "rev-vdW-DF2", "program": "VASP 6.6.1", "in_general": "The crystal is relaxed with density functional theory in VASP, a plane-wave PAW code, using rev-vdW-DF2, a nonlocal van der Waals functional, with spin. DFT starts from a learned potential's guess (PET-MAD or PET-OMat) where that lies near the starting structure, and from the starting structure too where the guess goes far. A few collinear magnetic orders are tried wherever a moment survives, and the relaxation keeps the starting symmetry unless such an order lowers it. All this is at 0 K, for perfectly ordered crystals, without zero-point energy, spin–orbit coupling or a Hubbard U. VASP gives the energies, forces and stresses, and our own optimiser moves the atoms and the cell, with the stress corrected for the finite cutoff.", "caveats": ["Sm's empty 4f level may really lie below the conduction band, and narrow the gap.", "Holding 4f in the core can leave false steps in formation energy against La and Lu, which keep it in the valence. We haven't measured them in rev-vdW-DF2. A frozen 4f shell overstates the lanthanides' contraction. In our r²SCAN tests against measured cells, insulators' volumes were typically 2% too large with Pr or Nd and 1 to 2% too small with Dy to Tm, against 0.5% too large with Y, La or Lu.", "Our PAW files hold the 4f electrons of Sm in the core, as those of a trivalent ion, so its 4f moments and levels are left out unless a method treats that shell by name."]}, "notes": ["Sm is calculated as trivalent, with its 4f electrons held in the core, so their moment and levels are left out."], "values": {"volume_Å3_per_atom": 31.15, "density_g_per_cm3": 5.12, "formation_energy_eV_per_atom": -1.175, "band_gap_eV": 1.54, "least_direct_gap_eV": 1.57, "magnetic_order_without_4f_moments": "none"}, "structure": {"cell": {"a": 6.721, "b": 7.091, "c": 18.3}, "sites": [["Cs", "4a", 0.0015, 0.0081, 0.0305], ["Sm", "4a", 0.2058, 0.5153, 0.7267], ["Ge", "4a", 0.2117, 0.0194, 0.3362], ["Se", "4a", 0.0497, 0.7359, 0.857], ["Se", "4a", 0.0664, 0.5158, 0.086], ["Se", "4a", 0.0932, 0.2594, 0.8504], ["Se", "4a", 0.1026, 0.0858, 0.2155]], "relaxed_in": "rev-vdW-DF2", "starting_structure": "a measured one from the Crystallography Open Database", "before_relaxation": {"space_group": "P2_12_12_1", "cell": {"a": 6.707, "b": 7.067, "c": 18.334}, "sites": [["Cs", "4a", 0.007, 0.0073, 0.0307], ["Sm", "4a", 0.2068, 0.5184, 0.7265], ["Ge", "4a", 0.2108, 0.0177, 0.3356], ["Se", "4a", 0.0556, 0.7395, 0.8564], ["Se", "4a", 0.0641, 0.5145, 0.0879], ["Se", "4a", 0.0958, 0.2576, 0.8492], ["Se", "4a", 0.1034, 0.0794, 0.2161]]}}, "measured": ["Measured at 298 K: a = 6.707 Å, b = 7.067 Å and c = 18.334 Å (Martin and Dorhout, Inorganic Chemistry, 2003; COD 4310304). The relaxed volume is 0.4% larger. In the measured cell, the relaxed fractional coordinates put every atom within 0.05 Å of its measured place."], "notes_on_the_results": {"notes": ["Relaxed CsSmGeSe₄: space group P2_12_12_1, 28 atoms in the primitive cell, 31.15 Å³ per atom, 5.12 g/cm³", "Neighbours: Cs has 9 Se at 3.50 to 4.36 Å and 1 Ge at 4.05 Å [1 more Se at 4.56 Å]. Sm has 7 Se at 2.96 to 3.11 Å. Ge has 4 Se (1 at 2.35, 1 at 2.38 and 2 at 2.39 Å) [GeSe₄ tetrahedron, angles 102 to 116°]. Se1 and Se3 have 1 Ge at 2.39 Å, 2 Sm at 3.00 to 3.04 Å and 2 Cs at 3.73 to 4.06 Å. Se2 has 1 Ge at 2.35 Å, 1 Sm at 3.00 Å and 4 Cs (3 at 3.62 to 3.77 and 1 at 4.36 Å). Se4 has 1 Ge at 2.38 Å, 2 Sm at 2.96 and 3.11 Å and 1 Cs at 3.50 Å. The shortest Sm–Ge distance is 3.52 Å.", "DFT ends in this structure both from the starting structure and from a learned potential's guess.", "Formation energy: −1.175 eV per atom, from bcc Cs (space group Im-3m), rhombohedral Sm (space group R-3m), Ge (space group Fd-3m) and trigonal Se (space group P3_121).", "Holding 4f in the core can leave false steps in formation energy against La and Lu, which keep it in the valence. We haven't measured them in rev-vdW-DF2. A frozen 4f shell overstates the lanthanides' contraction. In our r²SCAN tests against measured cells, insulators' volumes were typically 2% too large with Pr or Nd and 1 to 2% too small with Dy to Tm, against 0.5% too large with Y, La or Lu. Sm's empty 4f level may really lie below the conduction band, and narrow the gap.", "Magnetism: no moments survive from a start with parallel spins. Sm's 4f moment is left out, since its 4f electrons are held in the core.", "Band gap (rev-vdW-DF2): 1.54 eV, indirect, from Γ to the zone-boundary point k = (0.5, 0, 0). The least direct gap is 1.57 eV, at Γ. Here k is in the reciprocal axes of the conventional cell."]}, "run_times": {"this_calculation": ["The learned potential PET-OMat, first guess at the structure, which DFT may not use (28 atoms): 8 s on 4 vCPUs (AMD EPYC).", "VASP, rev-vdW-DF2 single point, 3 runs (28 atoms): from 2.0 min (9 k-points, spin-polarised, light settings) to 2.8 min (36 k-points) on 32 vCPUs, summing to 6.9 min.", "The learned potential PET-OMat, finite-difference Hessian to precondition DFT's relaxation, 2 runs (28 atoms): 13 to 15 s each on 4 vCPUs (AMD EPYC).", "VASP, rev-vdW-DF2 relaxation, 2 runs (28 atoms, 9 k-points): 4.3 min (3 steps) and 7.5 min (5 steps) on 32 vCPUs (Intel Xeon).", "VASP, rev-vdW-DF2 single point with band energies (28 atoms, 12 k-points, bands at 49 k-points): 7.8 min on 32 vCPUs (Intel Xeon).", "Together these used 14 vCPU-hours."]}}